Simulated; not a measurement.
{"material": "amorphous Ta₀.₉Pr₀.₁O₂.₄ on GaN", "family": "amorphous insulators on GaN and silicon carbide", "design": {"channel": "GaN", "host": "Ta", "guest": "Pr", "share": 0.1, "nitrogen": 0}, "what": "one cell of amorphous Ta₀.₉Pr₀.₁O₂.₄", "formula": "Pr3Ta27O72", "method": "Quenched from the melt with the learned potential PET-MAD, which also gave the vibrations, and relaxed with its cell in r²SCAN (our DFT code). The gap with vibrations is from one snapshot, so its difference from the gap at rest is noisy. A gap is at Γ. It passes over one filled level for every 20 anions, and up to as many empty ones that are spread over fewer than ten atoms. The optical permittivity is from r²SCAN in VASP.", "check_against_measurements": {"summary": "Barriers for holes were compared with 18 photoemission values from three groups, mostly of simple oxides on GaN. A change of insulator within one group's values was 0.63 eV off, against 1.03 eV for predicting no change, but among the metal oxides alone it was hardly better than predicting no change. Barriers for electrons failed the same check (1.6 eV off, no better than no change), and oxynitrides, the interface's own dipole and the other properties are unchecked.", "properties": {"barrier for holes": {"bar": "missed, with an error in a change of 0.63 eV, where 0.5 was allowed and predicting no change gives 1.03", "least_change_taken_as_resolved": "0.65 eV"}}, "failed": {"barrier for electrons": "an error in a change of 1.63 eV, against a bar of 0.50 and 1.60 for predicting no change"}}, "known_limit": "Against 12 measured cases on GaN and SiC, ten of this method's conduction edges were within about 0.8 eV, as often high as low. MgO's was about 3 eV too low, and that of an oxide of Al and Ti 1.5 eV too high. So a change in the barrier for electrons between insulators was no better than predicting none. Where our DFT code holds a lanthanide's 4f shell in the core, it uses pslibrary's PAW files with an added f projector. That projector was set by agreement with VASP, so a repeat in VASP isn't wholly independent.", "caveats": ["The learned potential treated Pr as La. DFT has Pr with its 4f shell in the core, so the edges leave out any 4f levels.", "By our own rule, a cell is partly crystallised if its cations' strongest Bragg peak is over half a perfect crystal's. Glassy ones have 0.15 to 0.4 of it, and some lie between.", "The hybrid's gaps of these glasses can miss those of real films by about 2 eV either way. Silica's is 9.9 eV against a measured 8.9 (Afanas'ev and Stesmans, 2000), and MgO's barriers on GaN are 2.3 eV for holes and 0.1 for electrons, against a measured 1.2 and 2.8 (Supardan and colleagues, 2019)."], "quench_ps": 13.8, "partly_crystallised": false, "density_g_cm3": 6.889, "optical_permittivity_zz": 3.864, "gap_ev": {"r2scan": 4.009, "hse06": 5.067, "dielectric_dependent_pbe0": 5.915, "dielectric_dependent_pbe0_with_vibrations": 5.688}, "cations": {"Pr": {"anions_around": 7.333, "median_bond_angstrom": 2.519}, "Ta": {"anions_around": 5.556, "median_bond_angstrom": 1.941}}, "largest_force_left_ev_angstrom": 0.038, "structure_from_learned_potential": {"lattice_angstrom": [[11.638, 0.0, 0.0], [0.0, 11.638, 0.0], [0.0, 0.0, 11.638]], "sites_fractional": [["O", 0.9575, 0.5139, 0.2563], ["O", 0.7606, 0.6385, 0.1884], ["O", 0.6774, 0.7554, 0.5964], ["O", 0.0846, 0.3882, 0.0241], ["Ta", 0.915, 0.8425, 0.7646], ["O", 0.4648, 0.0037, 0.9251], ["O", 0.3887, 0.2518, 0.4997], ["O", 0.1416, 0.897, 0.0489], ["O", 0.4253, 0.7286, 0.3163], ["Ta", 0.2034, 0.1616, 0.7951], ["Pr", 0.6564, 0.4858, 0.6006], ["Ta", 0.0268, 0.2033, 0.3538], ["O", 0.0426, 0.7176, 0.4006], ["O", 0.107, 0.8245, 0.7285], ["Ta", 0.6165, 0.7452, 0.7592], ["O", 0.9014, 0.9885, 0.139], ["O", 0.1052, 0.0654, 0.3721], ["Ta", 0.8485, 0.5595, 0.8573], ["O", 0.4117, 0.3991, 0.0082], ["O", 0.327, 0.4717, 0.3817], ["O", 0.7617, 0.833, 0.7925], ["O", 0.6113, 0.2951, 0.5809], ["O", 0.9773, 0.2648, 0.49], ["O", 0.9744, 0.8933, 0.9101], ["Ta", 0.4353, 0.9868, 0.7692], ["O", 0.7892, 0.9646, 0.4495], ["Ta", 0.1757, 0.7362, 0.1294], ["Ta", 0.9496, 0.4211, 0.1138], ["O", 0.8559, 0.4638, 0.5529], ["O", 0.5099, 0.5912, 0.9681], ["O", 0.4132, 0.9399, 0.3764], ["O", 0.2114, 0.8631, 0.2503], ["O", 0.635, 0.8015, 0.3741], ["O", 0.1468, 0.0228, 0.8827], ["Ta", 0.5205, 0.8686, 0.2756], ["Ta", 0.0873, 0.7853, 0.5368], ["O", 0.1184, 0.111, 0.1223], ["Pr", 0.1381, 0.5678, 0.7624], ["Ta", 0.958, 0.3726, 0.623], ["Ta", 0.019, 0.0109, 0.0333], ["O", 0.513, 0.5366, 0.1963], ["O", 0.9267, 0.8136, 0.5894], ["Ta", 0.1681, 0.2622, 0.0863], ["O", 0.2845, 0.3109, 0.1791], ["O", 0.1036, 0.4406, 0.5932], ["Ta", 0.455, 0.4822, 0.8548], ["Ta", 0.7647, 0.7996, 0.4712], ["Ta", 0.5095, 0.3702, 0.1272], ["Ta", 0.895, 0.6748, 0.264], ["O", 0.57, 0.3507, 0.8651], ["O", 0.3015, 0.505, 0.8388], ["O", 0.9239, 0.5399, 0.0102], ["O", 0.233, 0.2247, 0.9431], ["O", 0.1697, 0.6574, 0.576], ["O", 0.4636, 0.421, 0.69], ["O", 0.2028, 0.6129, 0.2218], ["O", 0.4493, 0.9464, 0.1451], ["O", 0.565, 0.7988, 0.9068], ["O", 0.3105, 0.1242, 0.3141], ["O", 0.5204, 0.6153, 0.7542], ["O", 0.9664, 0.4635, 0.7711], ["O", 0.1965, 0.8978, 0.4929], ["Ta", 0.4474, 0.5732, 0.3382], ["Ta", 0.4685, 0.2663, 0.6398], ["O", 0.1704, 0.3047, 0.3826], ["Ta", 0.1688, 0.8548, 0.88], ["O", 0.8321, 0.3238, 0.0746], ["O", 0.5921, 0.2412, 0.0759], ["O", 0.5061, 0.1188, 0.7104], ["O", 0.3303, 0.8512, 0.8675], ["O", 0.857, 0.8363, 0.2986], ["O", 0.4772, 0.3249, 0.2826], ["O", 0.1507, 0.707, 0.9531], ["O", 0.7379, 0.6084, 0.7464], ["O", 0.8794, 0.1401, 0.3116], ["O", 0.9508, 0.684, 0.8025], ["O", 0.5635, 0.768, 0.1291], ["O", 0.7402, 0.6486, 0.96], ["O", 0.0096, 0.7291, 0.1597], ["O", 0.6495, 0.4486, 0.0715], ["Ta", 0.2506, 0.9711, 0.3553], ["Ta", 0.6322, 0.6222, 0.0714], ["O", 0.7535, 0.1705, 0.8806], ["O", 0.5112, 0.8638, 0.698], ["O", 0.7801, 0.4132, 0.8704], ["O", 0.8494, 0.263, 0.6918], ["Ta", 0.449, 0.8525, 0.0118], ["O", 0.9666, 0.1401, 0.9464], ["Ta", 0.8964, 0.1518, 0.7961], ["Ta", 0.8082, 0.9935, 0.2868], ["O", 0.9023, 0.0118, 0.725], ["Pr", 0.1309, 0.5186, 0.4026], ["O", 0.3099, 0.255, 0.7252], ["O", 0.654, 0.9844, 0.25], ["O", 0.035, 0.2966, 0.211], ["O", 0.5571, 0.5569, 0.4451], ["Ta", 0.6964, 0.3022, 0.9568], ["O", 0.3349, 0.7566, 0.0719], ["O", 0.0579, 0.211, 0.7431], ["O", 0.8264, 0.6585, 0.4196], ["Ta", 0.3304, 0.2792, 0.3502], ["O", 0.2877, 0.0316, 0.721]]}, "structure_after_r2scan": {"lattice_angstrom": [[11.529, -0.336, 0.011], [-0.336, 11.94, -0.131], [0.011, -0.131, 11.324]], "sites_fractional": [["O", 0.9505, 0.5116, 0.2568], ["O", 0.7573, 0.6464, 0.1926], ["O", 0.6754, 0.7445, 0.5917], ["O", 0.0854, 0.3913, 0.0247], ["Ta", 0.9137, 0.8345, 0.7672], ["O", 0.4805, 0.0071, 0.9073], ["O", 0.4025, 0.2805, 0.5195], ["O", 0.1489, 0.8949, 0.0601], ["O", 0.4192, 0.7528, 0.317], ["Ta", 0.22, 0.1499, 0.7972], ["Pr", 0.6392, 0.5048, 0.5648], ["Ta", 0.0364, 0.2037, 0.3565], ["O", 0.04, 0.7055, 0.4012], ["O", 0.107, 0.8091, 0.7311], ["Ta", 0.6028, 0.7426, 0.7496], ["O", 0.9173, 0.9752, 0.1416], ["O", 0.1105, 0.0706, 0.3876], ["Ta", 0.8168, 0.5532, 0.8597], ["O", 0.4307, 0.3954, 0.9696], ["O", 0.3152, 0.4744, 0.3893], ["O", 0.7593, 0.8262, 0.7904], ["O", 0.6271, 0.3091, 0.574], ["O", 0.9675, 0.2684, 0.4857], ["O", 0.9876, 0.8927, 0.9097], ["Ta", 0.4399, 0.9803, 0.7498], ["O", 0.8052, 0.9611, 0.4573], ["Ta", 0.1866, 0.7461, 0.1439], ["Ta", 0.9436, 0.4158, 0.11], ["O", 0.8324, 0.4558, 0.5413], ["O", 0.5126, 0.5996, 0.9568], ["O", 0.4211, 0.9602, 0.3821], ["O", 0.2183, 0.8757, 0.259], ["O", 0.6364, 0.8116, 0.3754], ["O", 0.1722, 0.02, 0.9004], ["Ta", 0.5224, 0.8807, 0.2793], ["Ta", 0.0922, 0.7792, 0.5389], ["O", 0.1282, 0.1217, 0.1425], ["Pr", 0.1084, 0.578, 0.7672], ["Ta", 0.9311, 0.3735, 0.6186], ["Ta", 0.0403, 0.0131, 0.0437], ["O", 0.4613, 0.5469, 0.1733], ["O", 0.9302, 0.8058, 0.589], ["Ta", 0.1709, 0.2743, 0.0916], ["O", 0.3032, 0.33, 0.1684], ["O", 0.0798, 0.4457, 0.5982], ["Ta", 0.4318, 0.503, 0.8431], ["Ta", 0.7685, 0.7997, 0.4686], ["Ta", 0.4975, 0.3767, 0.1225], ["Ta", 0.8972, 0.6701, 0.2692], ["O", 0.5812, 0.2471, 0.8218], ["O", 0.2773, 0.5155, 0.8304], ["O", 0.9107, 0.5268, 0.006], ["O", 0.2308, 0.2286, 0.9479], ["O", 0.1676, 0.6534, 0.5773], ["O", 0.4951, 0.4203, 0.715], ["O", 0.2283, 0.6316, 0.2464], ["O", 0.4616, 0.9562, 0.142], ["O", 0.5686, 0.8043, 0.9028], ["O", 0.3194, 0.1409, 0.3317], ["O", 0.4821, 0.6325, 0.7344], ["O", 0.9321, 0.4637, 0.7701], ["O", 0.1994, 0.8979, 0.4986], ["Ta", 0.4097, 0.5947, 0.3191], ["Ta", 0.5069, 0.2588, 0.666], ["O", 0.1751, 0.304, 0.389], ["Ta", 0.1716, 0.8527, 0.8853], ["O", 0.826, 0.3147, 0.0658], ["O", 0.5811, 0.2524, 0.0687], ["O", 0.5122, 0.0948, 0.6623], ["O", 0.3349, 0.8533, 0.864], ["O", 0.8671, 0.8294, 0.3048], ["O", 0.4857, 0.3385, 0.2871], ["O", 0.1516, 0.7106, 0.9582], ["O", 0.7044, 0.5976, 0.7468], ["O", 0.8889, 0.1332, 0.3048], ["O", 0.9289, 0.6781, 0.8075], ["O", 0.5636, 0.7762, 0.1306], ["O", 0.7369, 0.6524, 0.9674], ["O", 0.0221, 0.7175, 0.164], ["O", 0.6361, 0.4673, 0.1042], ["Ta", 0.2575, 0.9874, 0.3678], ["Ta", 0.6226, 0.6295, 0.0809], ["O", 0.7741, 0.1444, 0.8924], ["O", 0.5085, 0.8564, 0.6821], ["O", 0.7317, 0.4121, 0.8822], ["O", 0.8603, 0.2494, 0.7051], ["Ta", 0.4562, 0.8632, 0.005], ["O", 0.9881, 0.1325, 0.9513], ["Ta", 0.9151, 0.1358, 0.7979], ["Ta", 0.8214, 0.9869, 0.2906], ["O", 0.9075, 0.9986, 0.7237], ["Pr", 0.1209, 0.5114, 0.407], ["O", 0.3389, 0.24, 0.7375], ["O", 0.6681, 0.9861, 0.2492], ["O", 0.0352, 0.3027, 0.2147], ["O", 0.5336, 0.5758, 0.4132], ["Ta", 0.6906, 0.2682, 0.9419], ["O", 0.3392, 0.7657, 0.0711], ["O", 0.0766, 0.1858, 0.7378], ["O", 0.816, 0.6544, 0.4226], ["Ta", 0.3449, 0.2955, 0.3721], ["O", 0.2879, 0.0213, 0.713]]}, "run_times": ["r²SCAN and HSE06 on the channel's crystal in our DFT code (4 atoms): 11 s on 16 vCPUs (Intel Xeon).", "melt, quench and vibrations of the glass with PET-MAD, 6 runs (102 atoms): 1,433 to 1,548 s each on 4 vCPUs (AMD EPYC).", "r²SCAN relaxation of the glass in our DFT code, 6 runs (102 atoms): 159 to 474 s each on 16 vCPUs (AMD EPYC, Intel Xeon).", "levels of the glass in our DFT code, once with HSE06 and twice with dielectric-dependent PBE0, 6 runs (102 atoms): 271 to 498 s each on 16 vCPUs (AMD EPYC).", "melt and quench of the insulator on the channel with PET-MAD, 10 runs (279 atoms): 609 to 1,985 s each on 16 vCPUs (AMD EPYC, Intel Xeon).", "r²SCAN relaxation of the stack in our DFT code, 10 runs (369 atoms): 540 to 1,091 s each on 16 vCPUs (AMD EPYC, Intel Xeon)."]}